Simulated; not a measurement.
{"formula": "KF", "space_group": "Fm-3m", "property": "the electronic and static permittivities, Born charges and optical vibrations at Γ", "method": {"name": "the dielectric response, starting from the crystal as relaxed in PBE+D3", "program": "our DFT code", "run_in": "PBE+D3", "as_run": ["Our DFT code calculated the response to a field and the vibrations at Γ by perturbation theory in PBE+D3, for the relaxed crystal."], "by_quantity": ["birefringence: PBE+D3, of the electrons alone, at long wavelengths; in size", "refractive index: PBE+D3, of the electrons alone, at long wavelengths"], "in_general": "Perturbation theory gives the electronic permittivity and, except in most magnets, the Born charges. Where it can't take the ground state's functional, another stands in. Harmonic vibrations give the ions' part. Against measurements, r²SCAN's electronic permittivity was typically 5% off (HSE06's 2%), at worst 31% high or 66% low, and the top frequency 3%. Across 120 crystals, r²SCAN's static permittivity was typically 4% off below 20, and 21% above. Our DFT code gives the electrons' response and force constants. A repeat uses VASP. Our own scripts take slopes where runs give only forces or Berry phases, impose symmetry and sum rules, find the modes, and apply Gonze and Lee's formulas."}, "notes": ["Our DFT code calculated the response to a field and the vibrations at Γ by perturbation theory in PBE+D3, for the relaxed crystal."], "values": {"electronic_permittivity": 1.99, "static_permittivity": 5.9, "refractive_index": 1.409, "birefringence": 0, "lowest_optical_vibration_at_Γ_in_cm⁻¹": 183, "highest_vibration_at_Γ_without_the_longitudinal_shift_in_cm⁻¹": 183, "highest_vibration_at_Γ_with_the_longitudinal_shift_in_cm⁻¹": 315}, "structure": {"cell": {"a": 5.346}, "sites": [["K", "4a", 0, 0, 0], ["F", "4b", 0.5, 0.5, 0.5]], "relaxed_in": "PBE+D3", "starting_structure": "a measured one from the Crystallography Open Database"}, "notes_on_the_results": {"notes": ["Electronic permittivity ε∞, with the ions held: 1.99. Well below the gap and above the vibrations, the mean gives a refractive index of 1.409.", "Born charges in e, as means over directions: K +1.14, F −1.14.", "Static permittivity, with the ions free and the cell held: 5.87. The ions' part comes from the vibration at 183 cm⁻¹, whose kinetic energy is 67% F and 33% K.", "Optical vibrations at Γ, without the longitudinal shift, in cm⁻¹: 183* (×3). Those marked * are infrared-active. With the field that a long polar wave brings, the highest frequency in any direction is 315 cm⁻¹."]}, "run_times": {"this_calculation": ["Our DFT code, PBE+D3 DFPT Γ-point phonons, permittivity and Born charges with their ground state (2 atoms, 6×6×6 k-mesh): 3 s on 4 vCPUs (Intel Xeon)."]}}